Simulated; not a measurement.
{"material": "amorphous Hf₆₄Sc₂₈Al₈ oxynitride with 22% N", "nominal_atomic_percent": {"Al": 3.03, "Hf": 24.25, "N": 13.67, "O": 48.45, "Sc": 10.61}, "how_its_cells_were_made": "The learned potential PET-MAD-S 1.6 cooled 6 melts of about 101 atoms (starting temperature 4300 to 4500 K) at 95 to 290 K/ps, with its pressure corrected to DFT's, to 45% of their starting temperature, and then to 300 K in a few ps. VASP, in r²SCAN+rVV10 without spin, then relaxed each glass's atoms and volume at 0 K. Springs kept the hot anions from pairing. So fast a quench leaves more disorder than a real glass has, and the composition may really crystallise or unmix.", "cell": "Number 5 of 6. One cell's values scatter about the glass's.", "atoms_in_the_cell": {"Al": 3, "Hf": 24, "N": 13, "O": 48, "Sc": 10}, "structure": {"method": "A learned potential's quench, last relaxed in r²SCAN+rVV10 by our DFT code.", "cubic_cell_side_angstrom": 10.738, "positions_angstrom": {"Al": [[7.39, 3.53, 7.49], [2.62, 10.26, 5.99], [6.19, 6.69, 7.86]], "Hf": [[10.13, 6.36, 3.46], [5.76, 0.67, 2.46], [4.33, 1.78, 5.75], [0.77, 4.46, 0.69], [0.89, 10.06, 3.47], [1.39, 3.2, 8.3], [4.65, 0.82, 8.64], [3.77, 2.8, 0.4], [2.17, 2.18, 3.28], [3.26, 8.48, 7.96], [1.99, 4.48, 5.4], [8.5, 9.03, 3.77], [6.32, 9.1, 10.1], [0.81, 6.89, 9.32], [9.71, 3.51, 5.29], [8.41, 8.54, 7.0], [9.87, 9.43, 0.7], [8.57, 1.16, 9.01], [4.43, 3.96, 8.01], [3.04, 7.67, 3.6], [8.6, 6.74, 0.96], [4.14, 4.75, 3.12], [3.0, 9.73, 0.34], [0.6, 7.7, 5.99]], "N": [[4.3, 10.42, 6.75], [2.51, 8.16, 9.85], [5.88, 2.51, 6.84], [7.73, 7.06, 2.9], [2.96, 5.85, 4.37], [5.6, 0.8, 4.47], [3.24, 2.18, 7.77], [7.69, 9.91, 5.58], [2.1, 0.59, 4.64], [3.49, 3.24, 4.54], [10.2, 5.67, 1.61], [6.33, 4.92, 8.24], [7.21, 2.0, 2.06]], "O": [[10.1, 7.61, 7.6], [6.72, 7.26, 6.26], [7.88, 3.01, 9.18], [0.73, 3.46, 3.99], [8.22, 4.52, 6.25], [4.05, 6.67, 2.04], [0.95, 10.09, 0.14], [4.52, 7.01, 8.19], [9.0, 1.94, 4.31], [7.89, 8.85, 0.58], [10.31, 2.84, 0.99], [8.68, 2.0, 6.95], [8.82, 4.7, 3.8], [3.31, 0.85, 10.31], [1.89, 6.05, 0.17], [4.89, 8.28, 3.97], [10.01, 7.71, 10.36], [10.6, 9.68, 5.31], [9.9, 8.16, 2.28], [0.95, 0.98, 2.19], [0.4, 4.83, 9.28], [2.63, 4.65, 7.32], [7.19, 8.03, 8.59], [9.62, 10.44, 2.73], [5.76, 7.29, 0.15], [5.23, 2.53, 9.68], [9.14, 7.5, 5.12], [4.48, 9.6, 9.3], [7.69, 5.01, 0.7], [5.99, 4.85, 3.91], [0.94, 7.78, 3.88], [1.86, 2.91, 10.33], [0.54, 2.98, 6.51], [0.25, 5.67, 5.35], [1.79, 7.11, 7.54], [5.26, 4.0, 1.4], [0.04, 1.6, 8.77], [4.03, 4.63, 9.9], [6.82, 9.69, 2.99], [2.44, 9.27, 2.3], [2.54, 3.86, 1.87], [9.23, 10.22, 7.95], [9.3, 0.59, 0.12], [6.74, 0.23, 9.19], [1.56, 10.05, 7.41], [2.63, 8.54, 5.57], [3.92, 1.58, 2.07], [5.1, 9.77, 1.09]], "Sc": [[6.47, 4.13, 10.18], [5.89, 7.97, 2.2], [0.61, 1.34, 0.03], [3.82, 6.51, 10.62], [7.15, 4.04, 2.41], [9.22, 1.66, 2.21], [10.71, 0.4, 6.95], [7.45, 1.25, 5.47], [7.42, 5.92, 4.87], [5.65, 9.57, 5.26]]}}, "density": {"method": "The volume that VASP's r²SCAN+rVV10 gave after the learned potential's quench.", "known_error": "It was 4% from the measured density (root mean square) in 45 oxide glasses and dense films.", "g_per_cm3": 7.73}, "thermal_conductivity": {"method": "Calculated by the harmonic theory of Allen and Feldman, in r²SCAN+rVV10 without spin, by our plane-wave PAW DFT code. That relaxed the cell's atoms again at its volume, to 0.003 eV/Å, and found its force constants by perturbation theory, at 500 eV and Γ. They were interpolated to 4×4×4 wavevectors, with the long-ranged forces of the Born charges. A mode's diffusivity sums its couplings to the others by the heat flux, and we gave that sum's delta function a Gaussian's standard deviation of 1.2 meV, which is four spacings of the lower half of the modes. The modes have Bose–Einstein statistics, and the structure is frozen at every temperature. Anharmonicity, the long free paths of sound waves, any electrons' heat and a film's interfaces are left out.", "known_error": "It usually reads low, and it failed its check on films. For about 55 bulk oxide glasses at room temperature, it gave a median 0.8 of the measured value, and 0.65 to 1.1 for eight in ten. About a quarter of those were measured as diffusivities, which we multiplied by our own heat capacities. For 19 oxide and nitride films the median was 0.8 too, but that range was 0.5 to 1.6, and it predicted the changes between one laboratory's films no better than assuming none. In–Zn and In–Ga–Zn oxides read 0.45 to 0.75, and no oxide of Hf or Zr could be checked. Other temperatures are nearly unchecked, and the cold values can be much lower still, as Si₃N₄'s was at 100 K.", "at_300_k_w_per_m_k": 0.831, "along_x_y_and_z_at_300_k_w_per_m_k": [0.821, 0.863, 0.81], "by_temperature_w_per_m_k": {"100 K": 0.397, "150 K": 0.557, "200 K": 0.679, "250 K": 0.768, "300 K": 0.831, "400 K": 0.911, "500 K": 0.955, "600 K": 0.982}}, "dielectric_response": {"method": "Perturbation theory in r²SCAN+rVV10 by our DFT code, on a shifted 2×2×2 mesh, with the ions' part from the harmonic modes at Γ. One soft mode can dominate that part in a cell.", "known_error": "These weren't themselves checked against measurements. In 356 oxide cells both constants were a median 2% above those of a method in VASP, whose static constant erred by about 25% against measured oxides. That one was 1.6 to 1.8 times too high for five of nine films with much La or Zr, and only 0.4 to 0.6 of the four highest measured constants, those of Nb₂O₅, SrTa₂O₆, LaLuO₃ and a bismuth borate.", "electronic_dielectric_constant": 4.82, "static_dielectric_constant": 20.8, "mean_born_charges_e": {"Al": 2.76, "Hf": 4.86, "N": -3.03, "O": -2.56, "Sc": 3.72}}, "notes_on_the_results": {"remarks": ["1 of the 6 melts showed Bragg peaks at first, and ended amorphous only when cooled again, faster."]}, "run_times": ["r²SCAN+rVV10 relaxation, perturbation theory with a field and Allen–Feldman sums in our DFT code (98 atoms): 723 s on 16 vCPUs (AMD EPYC)."]}